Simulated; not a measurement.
{"formula": "MgAu2Zn", "space_group": "P6_3/mmc", "property": "orbital make-up of the electronic states", "method": {"name": "r²SCAN, with Löwdin's projections of the states", "program": "our DFT code", "known_error": "In our tests on 61 crystals, our DFT code and VASP agreed within 0.05 eV on a centre and 1 point on a share nine times in ten, but another choice of orbitals often changes a share by 10 to 60% of itself, and typically moves a centre by 0.1 eV, or by 0.3 for an early metal's d and 0.7 for a metal's p."}, "notes": ["Our DFT code projects the states on free atoms' orbitals, made orthogonal by Löwdin's method, and our own script averages over energy, so counts and shares are approximate.", "A shell's centre is the mean energy of the middle 80% of its filled states, over all its element's atoms, and its marks are the means around their 10% and 90% points. Its count includes its share of the bonds, so a formally empty shell has one too.", "In our tests against measurement (in arXiv:1505.05245 and arXiv:2007.11150), r²SCAN put the d states of Zn and Cd 1.6 to 3.2 eV too high.", "Energies are from the Fermi level, and states are counted down to −12 eV, or −17 for Zn 3d. A shell may have gaps between its marks, so its centre is a mean and needn't be a level. Weight in a distant band can pull a mark far out, and the centre too.", "Densities of states are of both spins, and are converged to about 5%, except beside narrow peaks and in dips. Those at the Fermi level are averaged over about 0.1 eV, so beside a steep edge they take in its tail.", "These states are calculated without spin–orbit coupling, which would split Au 5d."], "caution": "Some of these results are doubtful; see the notes after them.", "structure": {"cell": {"a": 4.378, "c": 8.602}, "sites": [["Mg", "2c", "1/3", "2/3", 0.25], ["Au", "4f", "1/3", "2/3", 0.5888], ["Zn", "2a", 0, 0, 0]], "relaxed_in": "r²SCAN", "starting_structure": "a calculated one from the Open Quantum Materials Database"}, "values": {"filled_shells": {"Au 5d": {"electrons_per_atom": 9.8, "centre_eV": -4.94, "lower_mark_eV": -6.5, "upper_mark_eV": -3.4}, "Zn 3d": {"electrons_per_atom": 10.0, "centre_eV": -7.58, "lower_mark_eV": -7.9, "upper_mark_eV": -6.4}}, "states_at_the_fermi_level_per_eV_per_atom": 0.34, "mean_states_per_eV_per_atom_in_ranges_from_the_fermi_level": {"−1.5 to 0 eV": 0.3, "−0.3 to 0 eV": 0.34, "0 to 0.3 eV": 0.31, "0 to 1.5 eV": 0.23}, "shares_at_the_fermi_level_percent": {"Au 5d": 8, "the rest": 91}, "states_at_the_fermi_level_per_eV_per_atom_of_its_element": {"Au 5d": 0.056, "Zn 3d": 0.006}}, "ground_state": {"method": "r²SCAN", "program": "our DFT code", "energy_above_hull_meV_per_atom": 0, "magnetic_order": "none"}, "notes_on_the_results": {"notes": ["Within 1.5 eV of the Fermi level the density of states, per eV and atom and averaged over about 0.1 eV, is highest (0.36) at −0.05 eV. Within 1.5 eV of the Fermi level it is lowest (0.17) at the upper end of that range.", "The rest of the states lies in shells that aren't named, such as most elements' outer s, or in no orbital, as between the atoms. At the Fermi level it is so large that the named shells are a poor description. Most metals' empty p shells aren't projected on, so their neighbours' counts and shares take in part of that weight."]}, "run_times": {"this_property": ["Our DFT code, r²SCAN single point with density of states (8 atoms, 324 k-points, 2,312-point k-mesh for the density of states): 48 s on 4 vCPUs (Intel Xeon)."]}}